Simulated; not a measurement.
{"formula": "CdIn4P4Se", "space_group": "R3m", "property": "surface energy and band edges", "of": {"face": "(1 0 -1 1)", "terminations": ["half a plane of In, with Se at 0.55 Å beneath it as cut", "half a plane of In, with P at 0.18 Å and Cd at 0.73 Å beneath it as cut"]}, "method": {"name": "r²SCAN+rVV10 on a slab", "program": "dft"}, "notes": ["The cut leaves half of one plane on each side, and a face that ends in a whole plane can have very different values.", "The cut breaks 6.9 In–P (2.54 to 2.57 Å) and 2.8 Cd–Se (2.66 Å) bonds per nm², for the two new faces together.", "The slab's two sides differ, so its energy and stress are their means, and any pair of numbers is in the order of the terminations.", "The slab is bare and stoichiometric. A learned potential (PET-OMat) chose its cut."], "caution": "Some of these results are doubtful; see the notes after them.", "structure": {"cell": {"a": 4.178, "c": 51.618}, "sites": [["Cd", "3a", 0, 0, 0], ["In", "3a", 0, 0, 0.1957], ["In", "3a", 0, 0, 0.3977], ["In", "3a", 0, 0, 0.5945], ["In", "3a", 0, 0, 0.7967], ["P", "3a", 0, 0, 0.0484], ["P", "3a", 0, 0, 0.2455], ["P", "3a", 0, 0, 0.4475], ["P", "3a", 0, 0, 0.8464], ["Se", "3a", 0, 0, 0.645]], "relaxed_in": "r²SCAN+rVV10", "starting_structure": "a calculated one, made by putting other elements into a structure from the Materials Project or the Crystallography Open Database and relaxing it with the learned potential PET-OMat", "slab": {"atoms": 100, "thickness_A": 18.0, "surface_cell": {"a": 8.36, "b": 17.37, "gamma": 96.9}}}, "values": {"mean_surface_energy_J_per_m2": null, "ionisation_energy_eV": null, "electron_affinity_eV": null}, "ground_state": {"method": "r²SCAN+rVV10", "program": "dft", "energy_above_hull_meV_per_atom": 11, "magnetic_order": "none"}, "notes_on_the_results": {"notes": ["As cut, the slab has an electric field inside, from a polar cut or from charge that passes between its sides, and it wasn't relaxed. Another termination of this face needn't have one. Such a field tilts a slab's levels, and makes its energy depend on its thickness. So its figures are unreliable, and none is given as a value.", "The remaining notes are on the crystal's structure and ground state.", "At its size, the gap in r²SCAN+rVV10 is typically 20 to 40% too narrow, by our tests, and can be under half the real one."], "on_the_method": {"known_error": "None applies, since it gives no value."}}, "run_times": {"this_property": ["The learned potential PET-OMat, first guess at the structure, which DFT may not use (10 atoms): 9 s on 4 vCPUs (AMD EPYC).", "The learned potential PET-OMat, screening and relaxations of candidate slabs, 4 runs (at most 128 atoms): from 34 s (1 face) to 5.7 min (14 faces) on 16 vCPUs, summing to 8.6 min.", "r²SCAN+rVV10 relaxation in a fixed cell (50 atoms, 8 k-points, cell with vacuum, 4 steps): 6 s on one H100 GPU.", "r²SCAN+rVV10 relaxation in a fixed cell (80 atoms, 8 k-points, cell with vacuum, 6 steps): 2.7 min on 16 vCPUs (AMD EPYC).", "r²SCAN+rVV10 single point, 3 runs: from 31 s (10 atoms, 112 k-points) to 3.8 min (50 atoms, 8 k-points, cell with vacuum) on 4 vCPUs (Intel Xeon), summing to 5.0 min.", "r²SCAN+rVV10 single point, 4 runs: from 37 s (20 atoms, 56 k-points) to 2.0 min (80 atoms, 7 k-points, cell with vacuum) on 16 vCPUs, summing to 4.7 min.", "r²SCAN+rVV10 single point, 2 runs: 7 s (40 atoms, 104 k-points, cell with vacuum) and 7 s (20 atoms, 416 k-points) on one H100 GPU.", "r²SCAN+rVV10 single point with band energies, 2 runs (80 atoms, cell with vacuum): 3.2 min (8 k-points, bands at 17 k-points) and 3.6 min (7 k-points, bands at 15 k-points) on 16 vCPUs (AMD EPYC).", "HSE06 single point with band energies (10 atoms, 100 k-points, bands at 1 k-point): 37 s on 16 vCPUs (AMD EPYC).", "r²SCAN+rVV10 single point with band energies (10 atoms, 100 k-points, bands at 1 k-point): 10 s on 4 vCPUs (AMD EPYC).", "r²SCAN+rVV10 single point, 16 runs: from 17 s (50 atoms, 3 k-points, cell with vacuum) to 9.1 min (100 atoms, 28 k-points, cell with vacuum) on 16 vCPUs (AMD EPYC), summing to 41 min.", "r²SCAN+rVV10 single point (20 atoms, 15 k-points, cell with vacuum): 29 s on 4 vCPUs (AMD EPYC).", "HSE06 single point, 3 runs (cell with vacuum): from 68 s (20 atoms, 15 k-points) to 2.6 min (50 atoms, 4 k-points) on 16 vCPUs (AMD EPYC), summing to 6.4 min.", "r²SCAN+rVV10 relaxation in a fixed cell, 5 runs (cell with vacuum): from 27 s (20 atoms, 24 k-points, 6 steps) to 2.0 min (80 atoms, 6 k-points, 5 steps) on 16 vCPUs (AMD EPYC), summing to 5.4 min.", "Together these used 21 vCPU-hours and 20 s of an H100.", "These runs were for 7 cuts of its faces together."]}}